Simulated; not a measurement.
{"formula": "SrMnIrO6", "space_group": "P312", "property": "magnetic ground state among collinear orders", "method": {"name": "r²SCAN+U (U = 1.7 eV on Mn)", "program": "dft", "known_error": "On oxides and halides with a U in our tests, it told rightly whether a magnet has a net moment or is an antiferromagnet in 158 of 184, missed measured ordered moments by 0.3 μB on average, and gave an order to 10 of 11 that really have none. Its competing phases and elements may have used one too. Put on one zero, their energies agreed within 0.13 meV per atom in nine of ten, but about one magnetic run in fifty ended in another state."}, "notes": ["The moments are spins alone, and a site's is that within a sphere whose radius is about 0.4 of its atom's shortest bond. That holds only a third to three quarters of a 4d or 5d ion's spin.", "The values with spin–orbit coupling rest on a further run, with no atom moved and the spins started along c. All the others leave it out.", "The magnetic orders were compared without spin–orbit coupling, which is strong on Ir, and can change which is lowest."], "caution": "Some of these results are doubtful; see the notes after them.", "structure": {"cell": {"a": 5.08, "c": 5.366}, "sites": [["Sr", "1a", 0, 0, 0], ["Mn", "1d", "1/3", "2/3", 0.5], ["Ir", "1f", "2/3", "1/3", 0.5], ["O", "6l", 0.0045, 0.379, 0.6961]], "relaxed_in": "r²SCAN+U (U = 1.7 eV on Mn)", "starting_structure": "a calculated one from the Alexandria database"}, "values": {"magnetic_order": "antiferromagnetic", "kind_of_order_is_decided_in_this_method": true, "net_moment_μB_per_formula_unit": 0.0, "site_moments_μB": {"Mn": [2.58, -2.58], "Ir": [1.1, -1.1], "O": [0.2, -0.2]}, "with_spin_orbit": {"sizes_of_spin_moments_μB": {"Mn": 2.58, "Ir": 1.03, "O": 0.19}}, "without_it_on_the_same_k_points": {"sizes_of_spin_moments_μB": {"Mn": 2.58, "Ir": 1.1, "O": 0.2}}, "list_of_orders": [{"order": "the ground state's order (spins opposed in all of the Ir–Mn pairs at 2.92 Å and all of the Mn–Mn pairs at 5.44 Å)", "energy_meV_per_magnetic_atom": -104}, {"order": "Ir opposed to Mn (spins opposed in all of the Ir–Mn pairs at 2.92 Å and none of the Mn–Mn pairs at 5.44 Å)", "energy_meV_per_magnetic_atom": -102}, {"order": "spins opposed in 2/3 of the Ir–Mn pairs at 2.92 Å and all of the Mn–Mn pairs at 5.44 Å", "energy_meV_per_magnetic_atom": -79}, {"order": "parallel spins", "energy_meV_per_magnetic_atom": 0}]}, "ground_state": {"method": "r²SCAN+U", "program": "dft", "energy_above_hull_meV_per_atom": 0}, "notes_on_the_results": {"notes": ["By their coarse meshes of k-points, the list's energies can be several meV off.", "Spins are opposed in all of the Ir–Mn pairs at 2.93 Å.", "This is the lowest state found from 14 collinear starts. The list's distances and energies, per Mn or Ir atom, are from rougher runs with fewer k-points, on the structure relaxed from parallel spins. With the two compared states relaxed and with the full k-points, this state lies 116 meV per Mn or Ir atom below parallel spins. The list leaves out further states, from −78 up.", "The crystal has moments on Ir, which has no U, and in our tests on such compounds the gap in r²SCAN+U was typically a third of HSE06's."]}}